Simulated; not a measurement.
{"formula": "Ca2MgMoO6", "space_group": "C2/m", "property": "dielectric response", "method": {"name": "r²SCAN perturbation theory, at 0 K", "program": "dft", "known_error": "In our tests against measurements, in r²SCAN, electronic permittivities under 5, in transition metals' compounds, were typically 10% off (4 crystals), and static ones from 20 to 40 were 16% off (20, mostly measured at room temperature)."}, "notes": ["The indices and the reflectance, at normal incidence, hold well below the gap and above the vibrations, and the polarisability is by Clausius and Mossotti's relation. A single permittivity is a mean over directions, and the single index and the reflectance follow from the mean electronic permittivity. The principal indices are listed lowest first, and the birefringence is their spread.", "Tensors have x along a and y in the plane of a and b, and a Born tensor is that of the atom at its site's listed position, with a row for each direction of the field. An element's sites are numbered in the structure's order.", "The listed frequencies are harmonic, at Γ and transverse, with each degenerate set given once. Stability away from Γ wasn't calculated.", "The remaining notes are on the crystal's structure and ground state.", "The gap in r²SCAN is typically 20 to 30% too narrow, by our tests."], "structure": {"cell": {"a": 9.425, "b": 5.474, "c": 5.479, "beta": 125.19}, "sites": [["Ca", "4i", 0.2498, 0, 0.7332], ["Mg", "2a", 0, 0, 0], ["Mo", "2d", 0, 0.5, 0.5], ["O", "4i", 0.2617, 0, 0.1668], ["O", "8j", 0.052, 0.2561, 0.312]], "relaxed_in": "r²SCAN", "starting_structure": "a calculated one from the Alexandria database"}, "values": {"static_permittivity": 30.9, "electronic_permittivity": 4.51, "ionic_permittivity": 26.4, "refractive_index": 2.12, "principal_refractive_indices": [2.113, 2.12, 2.138], "birefringence": 0.025, "reflectance_below_the_gap": 0.129, "electronic_polarisability_Å3_per_formula_unit": 14.9, "static_permittivity_tensor": [[25.4, 0, 2.5], [0, 49.9, 0], [2.5, 0, 17.3]], "electronic_permittivity_tensor": [[4.57, 0, 0.02], [0, 4.49, 0], [0.02, 0, 4.47]], "born_charges_e": [{"site": "Ca", "mean": 2.48, "tensor": [[2.49, 0, 0.11], [0, 2.48, 0], [-0.3, 0, 2.48]]}, {"site": "Mg", "mean": 2.81, "tensor": [[2.77, 0, -0.39], [0, 2.81, 0], [0.44, 0, 2.83]]}, {"site": "Mo", "mean": 7.09, "tensor": [[7.36, 0, -0.07], [0, 6.97, 0], [0.06, 0, 6.93]]}, {"site": "O1", "mean": -2.47, "tensor": [[-2.46, 0, -1.06], [0, -1.65, 0], [-1.0, 0, -3.31]]}, {"site": "O2", "mean": -2.48, "tensor": [[-2.55, 0.82, 0.59], [0.99, -2.86, -0.51], [0.53, -0.54, -2.03]]}], "infrared_active_frequencies_cm-1": [90, 187, 241, 242, 250, 282, 314, 321, 354, 381, 390, 409, 601, 610, 648], "permittivity_that_each_adds": [11.5, 3.71, 0.13, 0.66, 1.4, 2.73, 1.59, 2.16, 0.17, 0.7, 0.04, 0.19, 0.5, 0.52, 0.39], "other_optical_frequencies_cm-1": [93, 112, 201, 201, 220, 298, 443, 465, 482, 573, 575, 820], "highest_polar_longitudinal_frequency_cm-1": 796}, "ground_state": {"method": "r²SCAN", "program": "dft", "energy_above_hull_meV_per_atom": 20, "magnetic_order": "none"}, "notes_on_the_results": {"notes": ["Of the 26.4 that the ions add to the mean permittivity, 11.5 comes from the vibration at 90 cm⁻¹ (kinetic energy 53% O and 44% Ca), 3.71 from that at 187 cm⁻¹ (68% Ca and 24% O) and 2.73 from that at 282 cm⁻¹ (39% O, 38% Mg and 20% Mo). The polar vibrations' mean frequency, weighted by what each adds and taken over inverse squares, is 127 cm⁻¹.", "The lowest optical vibration's kinetic energy is 53% O and 44% Ca, and the highest one's 100% O.", "The structure's symmetry forbids piezoelectricity.", "The remaining notes are on the crystal's structure and ground state.", "Another structure of this formula, one from Alexandria in space group P2_1/c, lies 20 meV per atom below the crystal."]}, "run_times": {"this_property": ["r²SCAN DFPT Γ-point phonons, permittivity and Born charges with their ground state (10 atoms, 5×5×5 k-mesh, further k-points of its own for the field's response): 14 s on 16 vCPUs (AMD EPYC)."]}}